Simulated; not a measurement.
{"formula": "LiCeZnAs2", "space_group": "P3m1", "property": "electric field gradients and quadrupole couplings", "method": {"name": "r²SCAN", "program": "dft", "known_error": "In our tests on 74 crystals, none a known magnet or with a U, 83 quadrupole couplings lay typically 10% from the measured ones, but small ones can be far off, and in four salts with nearly degenerate d orbitals Fe's Mössbauer splittings were mostly 1.6 to 3 times too large."}, "notes": ["The gradients are for atoms at rest. Vzz is the tensor's principal value of largest size. A coupling is the size of eQVzz/h, for the isotope's tabulated quadrupole moment Q (Stone, IAEA, INDC(NDS)-0833, 2021). A site's number counts its element's sites in the structure's order.", "Spin–orbit coupling is left out, which can move the gradients at and beside Ce. In our tests it moved some heavy elements' by next to nothing, and Bi's in Bi₂Se₃ by over half.", "The gradients are those of the magnetic state, whose order, uneven filling of the orbitals or slight distortion can give a site a gradient or an asymmetry that the structure's symmetry forbids. Where it makes a site's atoms differ, the largest is given. An NQR line leaves out the hyperfine field of that order, which would split it.", "The remaining notes are on the crystal's structure and ground state.", "r²SCAN leaves the 4f electron of trivalent Ce at the Fermi level, which can make an insulator a metal. A partly filled 4f shell has several states in r²SCAN, and a calculation can end in one that is up to 0.1 eV per atom above the lowest.", "In our tests on intermetallic compounds and pnictides of trivalent Ce, HSE06 narrowed the gap in over a third, and widened it in most others. So the gap in r²SCAN can be too wide as well as too narrow.", "r²SCAN can choose the wrong magnetic order, or give one to a crystal that really has none."], "values": {"sites": {"Li": {"Vzz_1e21_V_per_m2": 0.021, "asymmetry": 0.0, "isotope": "7Li", "quadrupole_coupling_size_MHz": 0.02, "highest_NQR_line_MHz": 0.01}, "Ce": {"Vzz_1e21_V_per_m2": null}, "Zn": {"Vzz_1e21_V_per_m2": -2.01, "asymmetry": 0.0, "isotope": "67Zn", "quadrupole_coupling_size_MHz": 5.94, "highest_NQR_line_MHz": 1.78}, "As1": {"Vzz_1e21_V_per_m2": -7.98, "asymmetry": 0.0, "Vzz_axis": "along c (towards a neighbouring Li)", "isotope": "75As", "quadrupole_coupling_size_MHz": 60.0, "highest_NQR_line_MHz": 30.0}, "As2": {"Vzz_1e21_V_per_m2": 9.36, "asymmetry": 0.0, "Vzz_axis": "along c (towards a neighbouring Zn)", "isotope": "75As", "quadrupole_coupling_size_MHz": 70.4, "highest_NQR_line_MHz": 35.2}}}, "structure": {"cell": {"a": 4.252, "c": 6.926}, "sites": [["Li", "1a", 0, 0, 0], ["Ce", "1b", "1/3", "2/3", 0.365], ["Zn", "1c", "2/3", "1/3", 0.7558], ["As", "1a", 0, 0, 0.6284], ["As", "1c", "2/3", "1/3", 0.117]], "relaxed_in": "r²SCAN", "starting_structure": "a calculated one, made by putting other elements into a structure from the Materials Project or the Crystallography Open Database and relaxing it with the learned potential PET-OMat"}, "ground_state": {"method": "r²SCAN", "program": "dft", "energy_above_hull_meV_per_atom": 16, "magnetic_order": "antiferromagnetic"}, "notes_on_the_results": {"notes": ["In 10²¹ V/m², Vzz comes out as +1.01 (asymmetry 0.09) at Ce. That isn't given as a value, since the f shell may be partly filled, and this calculation can't be relied on for which of its orbitals are filled.", "By Löwdin's projections, As1's p orbital along the axis of Vzz holds 1.49 electrons, and the two across it 1.44 each on average; As2's p orbital along the axis of Vzz holds 1.40 electrons, and the two across it 1.48 each on average. These counts move charge from anions to cations, so they compare only between sites with like neighbours, and to about 0.03 electron. In our tests an imbalance of under 0.2 electron followed the gradient poorly."]}, "run_times": {"this_property": ["r²SCAN single point with electric field gradients (20 atoms, 144 k-points, spin-polarised): 3.5 min on 16 vCPUs (Intel Xeon).", "r²SCAN single point (20 atoms, 144 k-points, spin-polarised): 2.6 min on 16 vCPUs (Intel Xeon).", "Together these used 97 vCPU-minutes."]}}